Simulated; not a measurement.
{"formula": "Co3FeO8", "space_group": "Cc", "property": "band gap", "method": {"name": "HSE06, without phonons or spin–orbit coupling", "program": "dft", "known_error": "In our tests on 44 magnetic insulators of 3d metals, HSE06 missed the measured gap, mostly an edge of absorption, by 0.7 eV on average, and was usually too wide."}, "notes": ["The least direct gap is taken within one spin.", "HSE06's band edges were sought on its k-mesh, at points where the ground state's bands lie at or near their edges, and where its own levels pointed to a narrower gap. So a place that symmetry doesn't fix is usually taken from those bands, and is only rough.", "HSE06 can hold up moments and open a false gap in a compound that is really a metal, as many with one d electron or a mixed valence are.", "Coordinates of k are in the reciprocal axes of the conventional cell.", "The remaining notes are on the crystal's structure and ground state.", "r²SCAN+U can choose the wrong magnetic order, or give one to a crystal that really has none.", "With a U, an order of the d orbitals can distort a crystal far more than it really does."], "caution": "The crystal's structure or ground state is in some doubt; see the notes after the results.", "values": {"band_gap_eV": 1.02, "gap_type": "indirect, but nearly direct", "valence_top_at": "near k = (0.43, 0, −0.03)", "conduction_bottom_at": "zone-boundary point k = (0.5, 0.5, −0.5)", "least_direct_gap_eV": 1.04, "least_direct_gap_at": "zone-boundary point k = (0.5, 0.5, −0.5)", "sizes_of_the_largest_moments_within_atomic_spheres_μB": {"Fe": 3.58, "Co": 1.01, "O": 0.22}}, "structure": {"cell": {"a": 5.55, "b": 9.666, "c": 8.779, "beta": 91.7}, "sites": [["Co", "4a", 0, 0.0824, 0], ["Co", "4a", 0.0044, 0.4148, 0.4942], ["Co", "4a", 0.2461, 0.1673, 0.4991], ["Fe", "4a", 0.2505, 0.332, 0.2163], ["O", "4a", 0.0135, 0.0798, 0.6069], ["O", "4a", 0.0206, 0.2561, 0.3776], ["O", "4a", 0.2483, 0.0009, 0.8911], ["O", "4a", 0.2495, 0.3347, 0.6073], ["O", "4a", 0.2488, 0.4814, 0.3752], ["O", "4a", 0.2515, 0.1613, 0.1065], ["O", "4a", 0.4653, 0.261, 0.3759], ["O", "4a", 0.4979, 0.0842, 0.6044]], "relaxed_in": "r²SCAN+U (U = 2.3 eV on Co and 2.5 eV on Fe)", "starting_structure": "a calculated one from the Materials Project"}, "ground_state": {"method": "r²SCAN+U", "program": "dft", "energy_above_hull_meV_per_atom": 206, "band_gap_eV": 0.19, "magnetic_order": "ferrimagnetic", "kind_of_order_is_decided_in_this_method": false}, "notes_on_the_results": {"notes": ["Both edges belong to the majority spin.", "The remaining notes are on the crystal's structure and ground state.", "The crystal's relaxation began in space group P6_3mc with 24 atoms in the primitive cell, and didn't keep that symmetry.", "The magnetic order is undecided, since the states that were compared may fill their orbitals differently."]}, "run_times": {"this_property": ["HSE06 single point with band energies, 2 runs (24 atoms, 30 k-points, spin-polarised): 2.1 min (bands at 7 k-points) and 2.5 min (bands at 8 k-points) on 16 vCPUs (AMD EPYC)."]}}